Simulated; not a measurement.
{"material": "amorphous SiO₂/largely crystalline HfO₂ with an oxide layer of 50% Sm and 50% V", "family": "dipole layers between amorphous silica and largely crystalline hafnia", "design": {"dopant": "Sm", "codopant": "V", "share": 50}, "added_cations_1e14_per_cm2": {"Sm": 3.63, "V": 3.63}, "method": "Learned potentials made this structure. NEP89 quenched the two films, and PET-MAD relaxed them, and then, with every mass set to 25 u, melted the middle of the stack at 5000 K, held it at 3200 K for 4.5 ps, cooled it to 1400 K in 9 ps and then to 100 K, and relaxed it. r²SCAN in our DFT code at 500 eV (PAW, Γ point, dipole correction) then relaxed it for up to 12 steps, towards 0.12 eV/Å. Atoms tagged 0 stayed where the potentials put them, and those tagged 2 moved as one body. The undoped stacks' and crystalline oxides' values were calculated beforehand in our DFT code, with the same PAW files. A threshold shift is the vacuum step of a blank, which is the same stack with a layer of HfO₂, less this stack's. The learned potential is poor for open 4f shells, so it melted Y in place of Sm, and only the DFT relaxation tells the two apart. There Sm is trivalent, with its 4f electrons held in the core, so their levels are left out of the gap.", "check_against_measurements": "This method missed its check: for six elements, differences between mean shifts were 0.32 V off, where 0.25 was allowed and predicting no change gives 0.44. That supports a large change's direction, and not its size. The other quantities are unchecked. No measured shift was compared for Sm. No measured shift was compared for V.", "limits": "There is no silicon channel, gate metal or fixed charge, and the layer was put at the interface by hand. The potentials have no explicit long-range electrostatics. PET-MAD's energies favour large dipoles more than r²SCAN's do, so it probably exaggerates differences between layers. The slab's free faces can set its gap. The melt's height is fixed by an assumed volume for each oxide, which the added thickness mostly repeats.", "note": "This is one small glass. Its step scatters from glass to glass by 0.6 to 1.2 V, depending on the layer, so only the mean of many is a prediction. A state's shares are as our DFT code divides it among the atoms, and another division would give other shares.", "caution": "Some of these results are doubtful; see the notes after them.", "zero_of_the_shifts": "The blank only adds HfO₂ to HfO₂, which should shift nothing, yet its vacuum step lies 0.26 ± 0.05 V from that of the stack with no layer, for an unknown cause. So the zero of these shifts is unsure by about that much, and those from the blank were mostly more negative than the measured ones. This layer's mean shift is negative from the blank and positive from the stack with no layer, so the calculation doesn't show which way it moves a threshold.", "threshold_shift_of_all_cells_V": {"mean": -0.241, "standard_error": 0.066, "cells": 127, "mean_from_the_stack_with_no_layer": 0.026}, "r2SCAN": {"vacuum_step_hafnia_less_silica_eV": -1.272, "slab_gap_eV": 1.719, "highest_filled_state_shares": {"Si": 0.0, "O": 0.95, "Hf": 0.04, "Sm": 0.0, "V": 0.0}, "lowest_empty_state_shares": {"Si": 0.01, "O": 0.24, "Hf": 0.01, "Sm": 0.01, "V": 0.73}, "threshold_shift_V": -1.033, "largest_force_left_eV_per_angstrom": 0.11, "dopants": {"Sm": {"effective_coordination_number": 5.93, "oxygen_bond_angstrom": 2.357, "share_of_its_oxygens_on_Si": 0.24, "share_of_its_oxygens_on_Hf": 0.62}, "V": {"effective_coordination_number": 3.89, "oxygen_bond_angstrom": 1.719, "share_of_its_oxygens_on_Si": 0.27, "share_of_its_oxygens_on_Hf": 0.47}}, "Si_O_Si_bridges": 44, "oxygens_on_one_Si": 8, "O_O_bonds": 0}, "structure_from_the_learned_potentials": {"cell_angstrom": [10.5, 10.5, 30.0], "elements": "Si O Si Si Si O O Si O O Si O O O O O Si O Si O O O O Si O Si Si O O O O Si O O O Si Si Si O O O Si Si Si Si O Si O O O O O O Si O O Si O O O O O O O O O Si O O Si O O Hf Hf O O O O Hf O Hf O O O O O O O Hf O O O O Hf Hf O O O Hf Hf O O Hf Hf O O O Hf O O O O O O O Hf Hf O Hf O O O O O O O O Hf O Hf O Hf Hf O O Hf O Hf O Hf O Hf Hf O O Sm O O Sm V O O O V O O O V Sm O O O O V Sm O O O", "tags": "000101000001100001110101011000110100001110110110101011000011010011101011212221211122111211212222122122212211221122212211112211121211211221221111111111111111111111111111", "positions_angstrom": [[4.517, 4.554, 6.356], [3.075, 4.313, 7.049], [4.161, 9.939, 6.373], [8.965, 6.716, 11.835], [8.043, 7.101, 6.439], [4.525, 0.763, 10.296], [4.951, 3.144, 5.699], [3.866, 0.668, 8.854], [1.1, 3.578, 8.716], [8.564, 9.489, 8.804], [5.426, 1.963, 6.716], [6.806, 9.771, 10.676], [10.144, 10.042, 13.811], [9.339, 2.092, 8.444], [1.422, 2.11, 6.609], [8.844, 5.83, 5.842], [1.598, 0.598, 7.189], [1.896, 2.666, 18.559], [5.402, 10.342, 11.286], [8.785, 8.104, 11.086], [9.036, 8.365, 6.501], [5.381, 4.386, 11.897], [6.899, 2.22, 7.282], [10.5, 4.419, 11.842], [2.257, 0.732, 8.668], [6.146, 5.741, 11.314], [8.417, 9.542, 10.439], [7.51, 6.721, 7.936], [4.508, 1.939, 8.07], [8.569, 0.456, 6.547], [0.975, 6.292, 14.47], [9.935, 5.715, 14.315], [5.689, 4.797, 7.463], [3.317, 5.406, 13.567], [2.621, 10.382, 6.154], [6.006, 6.187, 8.235], [9.541, 4.578, 6.558], [8.461, 1.982, 7.063], [5.531, 6.64, 12.571], [5.713, 6.1, 9.812], [9.459, 0.051, 11.225], [9.264, 9.726, 7.337], [4.876, 5.249, 13.217], [2.486, 6.724, 14.012], [1.624, 3.633, 7.163], [1.484, 2.968, 14.922], [0.153, 0.116, 12.382], [5.227, 0.574, 5.901], [7.754, 5.725, 11.399], [0.638, 4.596, 6.298], [1.51, 3.95, 12.188], [5.017, 7.252, 7.514], [1.531, 9.922, 11.824], [2.847, 9.29, 12.583], [9.304, 4.631, 8.191], [4.519, 5.859, 5.365], [5.155, 7.275, 5.888], [0.322, 10.137, 7.382], [3.805, 3.38, 16.257], [4.28, 9.274, 11.762], [6.736, 7.377, 5.504], [7.848, 0.955, 14.691], [4.384, 8.617, 5.466], [4.37, 9.854, 8.013], [7.126, 6.192, 16.151], [9.816, 3.52, 10.675], [1.651, 2.733, 13.266], [8.979, 3.137, 6.041], [2.451, 7.718, 12.763], [10.008, 3.449, 9.076], [6.125, 9.411, 14.467], [10.348, 5.97, 11.373], [3.626, 2.912, 23.115], [1.644, 6.438, 20.575], [8.869, 1.501, 22.63], [3.628, 1.54, 24.589], [1.879, 4.03, 22.813], [5.189, 10.196, 20.282], [0.127, 2.915, 23.11], [7.091, 2.964, 21.008], [5.471, 1.721, 20.472], [10.356, 1.356, 16.893], [5.375, 1.501, 22.629], [3.624, 6.8, 24.56], [0.376, 0.591, 19.456], [0.204, 7.907, 20.983], [7.069, 1.022, 19.274], [1.881, 9.286, 22.801], [5.494, 6.473, 20.486], [7.522, 5.612, 20.153], [7.127, 4.36, 24.633], [9.876, 6.853, 18.075], [3.623, 4.358, 24.635], [0.13, 8.17, 23.081], [5.375, 5.508, 24.199], [8.875, 4.027, 22.818], [2.744, 0.248, 19.506], [3.632, 9.596, 24.619], [8.879, 0.245, 24.207], [9.474, 10.277, 15.679], [5.374, 4.028, 22.823], [0.129, 4.36, 24.628], [7.129, 8.166, 23.085], [3.481, 4.104, 18.408], [0.126, 6.8, 24.553], [5.372, 6.755, 22.607], [3.597, 2.577, 20.978], [8.954, 7.349, 20.09], [5.384, 9.284, 22.804], [1.879, 6.76, 22.603], [9.833, 4.374, 13.363], [2.835, 9.134, 17.441], [7.124, 1.542, 24.59], [0.131, 9.597, 24.619], [0.128, 1.541, 24.58], [9.062, 0.89, 18.737], [3.631, 8.167, 23.083], [7.124, 6.8, 24.562], [8.846, 4.006, 20.445], [3.66, 7.802, 21.031], [9.607, 5.397, 15.877], [5.088, 1.253, 15.195], [8.871, 6.756, 22.604], [7.133, 9.597, 24.624], [10.299, 5.506, 20.297], [1.878, 5.095, 17.555], [2.722, 0.955, 16.233], [1.878, 5.508, 24.192], [5.259, 7.722, 19.002], [7.124, 2.914, 23.116], [0.115, 2.907, 21.022], [6.701, 9.384, 19.115], [8.876, 5.508, 24.194], [5.392, 9.959, 17.592], [7.025, 8.008, 20.881], [5.382, 0.246, 24.208], [1.882, 1.503, 22.628], [1.745, 1.803, 20.462], [8.879, 9.285, 22.802], [1.882, 0.246, 24.205], [8.855, 8.26, 15.847], [3.677, 8.98, 19.34], [1.555, 0.271, 17.753], [8.731, 9.454, 19.563], [5.951, 0.835, 12.47], [1.465, 7.299, 17.012], [4.993, 5.24, 17.537], [0.41, 9.381, 16.824], [0.282, 3.63, 17.085], [6.063, 4.877, 16.247], [3.236, 2.326, 13.419], [5.567, 4.702, 14.563], [4.911, 2.576, 18.701], [3.276, 2.21, 15.227], [8.064, 0.126, 17.164], [3.662, 5.33, 20.039], [0.582, 1.663, 12.704], [8.538, 7.044, 16.922], [6.173, 1.516, 17.204], [3.092, 7.377, 15.368], [9.154, 3.038, 18.719], [7.61, 7.7, 18.171], [6.951, 3.534, 16.632], [6.325, 0.504, 14.133], [4.168, 9.359, 15.716], [9.051, 6.81, 13.474], [3.101, 9.989, 13.989], [2.064, 7.567, 19.08]]}, "structure_after_r2SCAN": {"cell_angstrom": [10.5, 10.5, 30.0], "elements": "Si O Si Si Si O O Si O O Si O O O O O Si O Si O O O O Si O Si Si O O O O Si O O O Si Si Si O O O Si Si Si Si O Si O O O O O O Si O O Si O O O O O O O O O Si O O Si O O Hf Hf O O O O Hf O Hf O O O O O O O Hf O O O O Hf Hf O O O Hf Hf O O Hf Hf O O O Hf O O O O O O O Hf Hf O Hf O O O O O O O O Hf O Hf O Hf Hf O O Hf O Hf O Hf O Hf Hf O O Sm O O Sm V O O O V O O O V Sm O O O O V Sm O O O", "tags": "000101000001100001110101011000110100001110110110101011000011010011101011212221211122111211212222122122212211221122212211112211121211211221221111111111111111111111111111", "positions_angstrom": [[4.517, 4.554, 6.356], [3.075, 4.313, 7.049], [4.161, 9.939, 6.373], [8.938, 6.556, 11.75], [8.043, 7.101, 6.439], [4.517, 0.7, 10.298], [4.951, 3.144, 5.699], [3.866, 0.668, 8.854], [1.1, 3.578, 8.716], [8.564, 9.489, 8.804], [5.426, 1.963, 6.716], [6.742, 9.585, 10.631], [10.113, 9.85, 13.78], [9.339, 2.092, 8.444], [1.422, 2.11, 6.609], [8.844, 5.83, 5.842], [1.598, 0.598, 7.189], [1.791, 2.342, 18.52], [5.352, 10.188, 11.231], [8.737, 7.916, 10.961], [9.036, 8.365, 6.501], [5.37, 4.17, 11.73], [6.899, 2.22, 7.282], [10.453, 4.258, 11.835], [2.257, 0.732, 8.668], [6.132, 5.57, 11.267], [8.356, 9.391, 10.408], [7.51, 6.721, 7.936], [4.508, 1.939, 8.07], [8.569, 0.456, 6.547], [0.938, 6.037, 14.311], [9.865, 5.567, 14.219], [5.689, 4.797, 7.463], [3.29, 5.091, 13.44], [2.621, 10.382, 6.154], [6.006, 6.187, 8.235], [9.541, 4.578, 6.558], [8.461, 1.982, 7.063], [5.521, 6.355, 12.595], [5.708, 6.091, 9.812], [9.366, -0.138, 11.248], [9.264, 9.726, 7.337], [4.85, 4.918, 13.109], [2.471, 6.42, 13.868], [1.624, 3.633, 7.163], [1.438, 2.644, 14.815], [0.11, -0.118, 12.334], [5.227, 0.574, 5.901], [7.739, 5.538, 11.347], [0.638, 4.596, 6.298], [1.445, 3.75, 12.169], [5.017, 7.252, 7.514], [1.431, 9.607, 11.751], [2.787, 9.027, 12.482], [9.304, 4.631, 8.191], [4.519, 5.859, 5.365], [5.155, 7.275, 5.888], [0.322, 10.137, 7.382], [3.75, 2.989, 16.172], [4.214, 9.112, 11.647], [6.736, 7.377, 5.504], [7.789, 0.791, 14.714], [4.384, 8.617, 5.466], [4.37, 9.854, 8.013], [6.97, 5.998, 15.938], [9.765, 3.399, 10.658], [1.63, 2.477, 13.167], [8.979, 3.137, 6.041], [2.485, 7.428, 12.627], [10.008, 3.449, 9.076], [6.19, 9.165, 14.314], [10.341, 5.811, 11.348], [3.451, 2.522, 23.054], [1.458, 6.086, 20.508], [8.694, 1.111, 22.569], [3.453, 1.149, 24.528], [1.703, 3.639, 22.752], [5.012, 9.832, 20.222], [-0.048, 2.525, 23.049], [6.922, 2.601, 20.954], [5.31, 1.349, 20.419], [10.292, 1.049, 16.847], [5.199, 1.111, 22.568], [3.448, 6.409, 24.499], [0.276, 0.219, 19.403], [0.029, 7.518, 20.913], [6.944, 0.638, 19.277], [1.706, 8.896, 22.74], [5.337, 6.134, 20.422], [7.355, 5.253, 20.073], [6.951, 3.97, 24.572], [9.672, 6.541, 18.025], [3.448, 3.967, 24.574], [-0.046, 7.779, 23.02], [5.199, 5.117, 24.138], [8.7, 3.636, 22.757], [2.628, -0.076, 19.445], [3.457, 9.205, 24.558], [8.704, -0.145, 24.146], [9.405, 10.038, 15.638], [5.199, 3.637, 22.762], [-0.047, 3.97, 24.567], [6.954, 7.776, 23.024], [3.385, 3.767, 18.31], [-0.05, 6.409, 24.492], [5.197, 6.364, 22.546], [3.442, 2.207, 20.932], [8.78, 6.973, 20.001], [5.208, 8.894, 22.743], [1.703, 6.369, 22.542], [9.721, 4.205, 13.312], [2.744, 8.807, 17.384], [6.948, 1.151, 24.53], [-0.045, 9.207, 24.558], [-0.047, 1.15, 24.519], [8.937, 0.488, 18.76], [3.455, 7.777, 23.022], [6.948, 6.41, 24.501], [8.663, 3.64, 20.404], [3.473, 7.412, 20.974], [9.534, 5.31, 15.785], [5.012, 0.917, 15.081], [8.695, 6.366, 22.543], [6.958, 9.206, 24.563], [10.14, 5.122, 20.187], [1.791, 4.753, 17.475], [2.627, 0.627, 16.146], [1.703, 5.117, 24.131], [5.062, 7.396, 18.938], [6.948, 2.523, 23.055], [-0.063, 2.527, 20.956], [6.525, 9.041, 19.064], [8.701, 5.117, 24.133], [5.361, 9.676, 17.498], [6.847, 7.632, 20.815], [5.206, -0.145, 24.147], [1.707, 1.113, 22.567], [1.598, 1.456, 20.41], [8.703, 8.894, 22.741], [1.706, -0.145, 24.144], [8.712, 8.046, 15.798], [3.476, 8.612, 19.319], [1.472, -0.039, 17.687], [8.577, 9.063, 19.515], [5.925, 0.664, 12.417], [1.324, 6.965, 16.872], [4.886, 4.912, 17.372], [0.308, 9.096, 16.756], [0.086, 3.337, 17.056], [5.999, 4.616, 16.106], [3.204, 2.052, 13.306], [5.506, 4.279, 14.435], [4.814, 2.27, 18.664], [3.212, 1.846, 15.124], [8.012, -0.172, 17.131], [3.553, 4.966, 19.932], [0.584, 1.421, 12.553], [8.374, 6.791, 16.819], [6.163, 1.287, 17.118], [3.069, 7.025, 15.241], [8.942, 2.644, 18.693], [7.397, 7.365, 18.071], [7.002, 3.385, 16.552], [6.321, 0.275, 14.057], [4.178, 9.003, 15.633], [9.018, 6.691, 13.386], [3.011, 9.712, 13.896], [1.875, 7.226, 19.02]]}, "notes_on_the_results": {"known_limit": "Where our DFT code holds a lanthanide's 4f shell in the core, it uses pslibrary's PAW files with an added f projector. That projector was set by agreement with VASP, so a repeat in VASP isn't wholly independent. "}, "run_times": ["melt and quench of 2 cells with the learned potential PET-MAD, 64 runs (168 atoms): 2,203 to 5,305 s each on 4 vCPUs (AMD EPYC, Intel Xeon).", "r²SCAN relaxation in our DFT code, 128 runs (168 atoms): 153 to 782 s each on 16 vCPUs (AMD EPYC, Intel Xeon).", "HSE06 single point in our DFT code, 4 runs (168 atoms): 536 to 917 s each on 16 vCPUs (AMD EPYC)."]}